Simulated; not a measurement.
{"material": "amorphous Pr₀.₅Si₀.₅O₁.₀₇N₀.₄₆ on GaN", "family": "amorphous insulators on GaN and silicon carbide", "design": {"channel": "GaN", "host": "Si", "guest": "Pr", "share": 0.5, "nitrogen": 0.3}, "what": "one periodic stack of amorphous Pr₀.₅Si₀.₅O₁.₀₇N₀.₄₆ and GaN(0001), with two interfaces", "formula": "Ga120Pr22H18N142O53Si22", "method": "Quenched from the melt with the learned potential PET-MAD, and partly relaxed in r²SCAN (our DFT code) with the channel's inner planes held. The barriers use this stack's line-up, HSE06 edges for the channel, and dielectric-dependent PBE0 edges for the vibrating glass. The channel is two mirrored halves, whose backs are capped with hydrogen and face each other across a gap.", "check_against_measurements": {"summary": "Barriers for holes were compared with 18 photoemission values from three groups, mostly of simple oxides on GaN. A change of insulator within one group's values was 0.63 eV off, against 1.03 eV for predicting no change, but among the metal oxides alone it was hardly better than predicting no change. Barriers for electrons failed the same check (1.6 eV off, no better than no change), and oxynitrides, the interface's own dipole and the other properties are unchecked.", "properties": {"barrier for holes": {"bar": "missed, with an error in a change of 0.63 eV, where 0.5 was allowed and predicting no change gives 1.03", "least_change_taken_as_resolved": "0.65 eV"}}, "failed": {"barrier for electrons": "an error in a change of 1.63 eV, against a bar of 0.50 and 1.60 for predicting no change"}}, "known_limit": "Against 12 measured cases on GaN and SiC, ten of this method's conduction edges were within about 0.8 eV, as often high as low. MgO's was about 3 eV too low, and that of an oxide of Al and Ti 1.5 eV too high. So a change in the barrier for electrons between insulators was no better than predicting none. Where our DFT code holds a lanthanide's 4f shell in the core, it uses pslibrary's PAW files with an added f projector. That projector was set by agreement with VASP, so a repeat in VASP isn't wholly independent.", "caveats": ["The learned potential treated Pr as La. DFT has Pr with its 4f shell in the core, so the edges leave out any 4f levels.", "By our own rule, a cell is partly crystallised if its cations' strongest Bragg peak is over half a perfect crystal's. Glassy ones have 0.15 to 0.4 of it, and some lie between.", "The hybrid's gaps of these glasses can miss those of real films by about 2 eV either way. Silica's is 9.9 eV against a measured 8.9 (Afanas'ev and Stesmans, 2000), and MgO's barriers on GaN are 2.3 eV for holes and 0.1 for electrons, against a measured 1.2 and 2.8 (Supardan and colleagues, 2019)."], "against_photoemission": "This very pair wasn't compared. In the check's SiO₂ on GaN, the barrier for holes is within 0.1 eV of the median of 2 series of measurements (whose values span 1.2 eV). Nitrogen moves the valence edge, and this design may miss by another amount.", "quench_ps": 13.8, "partly_crystallised": false, "strongest_bragg_peak_of_the_cations": 0.187, "barriers_ev": {"electrons": 2.459, "holes": -0.623}, "r2scan_gap_at_one_k_point_ev": 0.719, "largest_force_left_ev_angstrom": 0.137, "structure_from_learned_potential": {"lattice_angstrom": [[9.567, 5.524, 0.0], [-9.567, 5.524, 0.0], [0.0, 0.0, 48.146]], "sites_fractional": [["Ga", 0.9735, 0.4748, 0.5845], ["Ga", 0.1635, 0.8307, 0.582], ["Ga", 0.9949, 0.9986, 0.5757], ["Ga", 0.166, 0.3286, 0.5835], ["Ga", 0.327, 0.6604, 0.5762], ["Ga", 0.3347, 0.1634, 0.5804], ["Ga", 0.5015, 0.4978, 0.5803], ["Ga", 0.6651, 0.8244, 0.5839], ["Ga", 0.493, 0.9978, 0.5832], ["Ga", 0.683, 0.3299, 0.5815], ["Ga", 0.8353, 0.6678, 0.5823], ["Ga", 0.8198, 0.1686, 0.5936], ["N", 0.1546, 0.6547, 0.5717], ["N", 0.3282, 0.9949, 0.5681], ["N", 0.1677, 0.1644, 0.5691], ["N", 0.33, 0.4947, 0.5686], ["N", 0.4963, 0.8293, 0.571], ["N", 0.5058, 0.3289, 0.5704], ["N", 0.6671, 0.6625, 0.5685], ["N", 0.827, 0.9971, 0.5708], ["N", 0.6604, 0.1527, 0.5694], ["N", 0.8332, 0.5069, 0.5668], ["N", 0.9996, 0.8334, 0.5682], ["N", 0.9992, 0.3226, 0.5714], ["Ga", 0.1624, 0.6641, 0.5289], ["Ga", 0.3334, 0.9994, 0.5281], ["Ga", 0.1676, 0.1677, 0.5278], ["Ga", 0.3323, 0.4977, 0.5277], ["Ga", 0.5017, 0.8351, 0.5288], ["Ga", 0.5023, 0.3328, 0.5288], ["Ga", 0.6679, 0.6669, 0.5284], ["Ga", 0.8304, 0.0013, 0.5296], ["Ga", 0.6674, 0.1645, 0.5294], ["Ga", 0.8335, 0.5012, 0.5277], ["Ga", 0.9994, 0.8319, 0.5277], ["Ga", 0.9983, 0.3304, 0.5305], ["N", 0.0, 0.5, 0.5155], ["N", 0.1667, 0.8333, 0.5155], ["N", 0.0, 0.0, 0.5155], ["N", 0.1667, 0.3333, 0.5155], ["N", 0.3333, 0.6667, 0.5155], ["N", 0.3333, 0.1667, 0.5155], ["N", 0.5, 0.5, 0.5155], ["N", 0.6667, 0.8333, 0.5155], ["N", 0.5, 0.0, 0.5155], ["N", 0.6667, 0.3333, 0.5155], ["N", 0.8333, 0.6667, 0.5155], ["N", 0.8333, 0.1667, 0.5155], ["Ga", 0.0, 0.5, 0.4749], ["Ga", 0.1667, 0.8333, 0.4749], ["Ga", 0.0, 0.0, 0.4749], ["Ga", 0.1667, 0.3333, 0.4749], ["Ga", 0.3333, 0.6667, 0.4749], ["Ga", 0.3333, 0.1667, 0.4749], ["Ga", 0.5, 0.5, 0.4749], ["Ga", 0.6667, 0.8333, 0.4749], ["Ga", 0.5, 0.0, 0.4749], ["Ga", 0.6667, 0.3333, 0.4749], ["Ga", 0.8333, 0.6667, 0.4749], ["Ga", 0.8333, 0.1667, 0.4749], ["N", 0.1667, 0.6667, 0.4616], ["N", 0.3333, 1.0, 0.4616], ["N", 0.1667, 0.1667, 0.4616], ["N", 0.3333, 0.5, 0.4616], ["N", 0.5, 0.8333, 0.4616], ["N", 0.5, 0.3333, 0.4616], ["N", 0.6667, 0.6667, 0.4616], ["N", 0.8333, 1.0, 0.4616], ["N", 0.6667, 0.1667, 0.4616], ["N", 0.8333, 0.5, 0.4616], ["N", 0.0, 0.8333, 0.4616], ["N", 1.0, 0.3333, 0.4616], ["Ga", 0.1667, 0.6667, 0.4209], ["Ga", 0.3333, 1.0, 0.4209], ["Ga", 0.1667, 0.1667, 0.4209], ["Ga", 0.3333, 0.5, 0.4209], ["Ga", 0.5, 0.8333, 0.4209], ["Ga", 0.5, 0.3333, 0.4209], ["Ga", 0.6667, 0.6667, 0.4209], ["Ga", 0.8333, 1.0, 0.4209], ["Ga", 0.6667, 0.1667, 0.4209], ["Ga", 0.8333, 0.5, 0.4209], ["Ga", 0.0, 0.8333, 0.4209], ["Ga", 1.0, 0.3333, 0.4209], ["N", 0.0, 0.5, 0.4076], ["N", 0.1667, 0.8333, 0.4076], ["N", 0.0, 0.0, 0.4076], ["N", 0.1667, 0.3333, 0.4076], ["N", 0.3333, 0.6667, 0.4076], ["N", 0.3333, 0.1667, 0.4076], ["N", 0.5, 0.5, 0.4076], ["N", 0.6667, 0.8333, 0.4076], ["N", 0.5, 0.0, 0.4076], ["N", 0.6667, 0.3333, 0.4076], ["N", 0.8333, 0.6667, 0.4076], ["N", 0.8333, 0.1667, 0.4076], ["Ga", 0.0, 0.5, 0.367], ["Ga", 0.1667, 0.8333, 0.367], ["Ga", 0.0, 0.0, 0.367], ["Ga", 0.1667, 0.3333, 0.367], ["Ga", 0.3333, 0.6667, 0.367], ["Ga", 0.3333, 0.1667, 0.367], ["Ga", 0.5, 0.5, 0.367], ["Ga", 0.6667, 0.8333, 0.367], ["Ga", 0.5, 0.0, 0.367], ["Ga", 0.6667, 0.3333, 0.367], ["Ga", 0.8333, 0.6667, 0.367], ["Ga", 0.8333, 0.1667, 0.367], ["N", 0.1667, 0.6667, 0.3537], ["N", 0.3333, 1.0, 0.3537], ["N", 0.1667, 0.1667, 0.3537], ["N", 0.3333, 0.5, 0.3537], ["N", 0.5, 0.8333, 0.3537], ["N", 0.5, 0.3333, 0.3537], ["N", 0.6667, 0.6667, 0.3537], ["N", 0.8333, 1.0, 0.3537], ["N", 0.6667, 0.1667, 0.3537], ["N", 0.8333, 0.5, 0.3537], ["N", 0.0, 0.8333, 0.3537], ["N", 1.0, 0.3333, 0.3537], ["H", 0.3333, 1.0, 0.3325], ["H", 0.1667, 0.1667, 0.3325], ["H", 0.3333, 0.5, 0.3325], ["H", 0.5, 0.8333, 0.3325], ["H", 0.6667, 0.6667, 0.3325], ["H", 0.6667, 0.1667, 0.3325], ["H", 0.8333, 0.5, 0.3325], ["H", 0.0, 0.8333, 0.3325], ["H", 1.0, 0.3333, 0.3325], ["Ga", 0.0169, 0.5043, 0.9993], ["Ga", 0.1652, 0.8457, 0.001], ["Ga", 0.0029, 0.0092, 0.001], ["Ga", 0.1665, 0.3574, 0.9999], ["Ga", 0.3104, 0.6495, 0.0007], ["Ga", 0.338, 0.1828, 0.001], ["Ga", 0.4975, 0.5002, 0.9961], ["Ga", 0.6653, 0.8311, 0.0063], ["Ga", 0.4956, 0.0003, 0.0088], ["Ga", 0.6695, 0.3384, 0.9988], ["Ga", 0.8422, 0.6696, 0.9966], ["Ga", 0.8278, 0.165, 0.9979], ["N", 0.1666, 0.6836, 0.015], ["N", 0.3335, 0.0099, 0.0142], ["N", 0.1667, 0.1807, 0.0132], ["N", 0.3427, 0.5052, 0.0151], ["N", 0.4921, 0.8275, 0.0107], ["N", 0.5076, 0.3428, 0.0134], ["N", 0.6693, 0.6651, 0.0109], ["N", 0.8304, 0.0003, 0.013], ["N", 0.664, 0.1672, 0.0133], ["N", 0.8422, 0.5026, 0.0111], ["N", 0.9963, 0.8391, 0.0134], ["N", 0.9878, 0.3254, 0.0142], ["Ga", 0.1657, 0.6683, 0.0546], ["Ga", 0.3303, 0.0009, 0.0553], ["Ga", 0.1669, 0.1695, 0.0537], ["Ga", 0.3349, 0.4991, 0.0545], ["Ga", 0.4976, 0.8301, 0.0554], ["Ga", 0.5014, 0.3351, 0.0536], ["Ga", 0.6667, 0.6627, 0.0534], ["Ga", 0.8354, 0.0024, 0.0545], ["Ga", 0.6699, 0.1703, 0.0546], ["Ga", 0.8355, 0.5007, 0.0527], ["Ga", 0.9985, 0.833, 0.0538], ["Ga", 0.999, 0.3325, 0.0541], ["N", 0.0, 0.5, 0.0672], ["N", 0.1667, 0.8333, 0.0672], ["N", 0.0, 0.0, 0.0672], ["N", 0.1667, 0.3333, 0.0672], ["N", 0.3333, 0.6667, 0.0672], ["N", 0.3333, 0.1667, 0.0672], ["N", 0.5, 0.5, 0.0672], ["N", 0.6667, 0.8333, 0.0672], ["N", 0.5, 0.0, 0.0672], ["N", 0.6667, 0.3333, 0.0672], ["N", 0.8333, 0.6667, 0.0672], ["N", 0.8333, 0.1667, 0.0672], ["Ga", 0.0, 0.5, 0.1079], ["Ga", 0.1667, 0.8333, 0.1079], ["Ga", 0.0, 0.0, 0.1079], ["Ga", 0.1667, 0.3333, 0.1079], ["Ga", 0.3333, 0.6667, 0.1079], ["Ga", 0.3333, 0.1667, 0.1079], ["Ga", 0.5, 0.5, 0.1079], ["Ga", 0.6667, 0.8333, 0.1079], ["Ga", 0.5, 0.0, 0.1079], ["Ga", 0.6667, 0.3333, 0.1079], ["Ga", 0.8333, 0.6667, 0.1079], ["Ga", 0.8333, 0.1667, 0.1079], ["N", 0.1667, 0.6667, 0.1212], ["N", 0.3333, 1.0, 0.1212], ["N", 0.1667, 0.1667, 0.1212], ["N", 0.3333, 0.5, 0.1212], ["N", 0.5, 0.8333, 0.1212], ["N", 0.5, 0.3333, 0.1212], ["N", 0.6667, 0.6667, 0.1212], ["N", 0.8333, 1.0, 0.1212], ["N", 0.6667, 0.1667, 0.1212], ["N", 0.8333, 0.5, 0.1212], ["N", 0.0, 0.8333, 0.1212], ["N", 1.0, 0.3333, 0.1212], ["Ga", 0.1667, 0.6667, 0.1618], ["Ga", 0.3333, 1.0, 0.1618], ["Ga", 0.1667, 0.1667, 0.1618], ["Ga", 0.3333, 0.5, 0.1618], ["Ga", 0.5, 0.8333, 0.1618], ["Ga", 0.5, 0.3333, 0.1618], ["Ga", 0.6667, 0.6667, 0.1618], ["Ga", 0.8333, 1.0, 0.1618], ["Ga", 0.6667, 0.1667, 0.1618], ["Ga", 0.8333, 0.5, 0.1618], ["Ga", 0.0, 0.8333, 0.1618], ["Ga", 1.0, 0.3333, 0.1618], ["N", 0.0, 0.5, 0.1751], ["N", 0.1667, 0.8333, 0.1751], ["N", 0.0, 0.0, 0.1751], ["N", 0.1667, 0.3333, 0.1751], ["N", 0.3333, 0.6667, 0.1751], ["N", 0.3333, 0.1667, 0.1751], ["N", 0.5, 0.5, 0.1751], ["N", 0.6667, 0.8333, 0.1751], ["N", 0.5, 0.0, 0.1751], ["N", 0.6667, 0.3333, 0.1751], ["N", 0.8333, 0.6667, 0.1751], ["N", 0.8333, 0.1667, 0.1751], ["Ga", 0.0, 0.5, 0.2158], ["Ga", 0.1667, 0.8333, 0.2158], ["Ga", 0.0, 0.0, 0.2158], ["Ga", 0.1667, 0.3333, 0.2158], ["Ga", 0.3333, 0.6667, 0.2158], ["Ga", 0.3333, 0.1667, 0.2158], ["Ga", 0.5, 0.5, 0.2158], ["Ga", 0.6667, 0.8333, 0.2158], ["Ga", 0.5, 0.0, 0.2158], ["Ga", 0.6667, 0.3333, 0.2158], ["Ga", 0.8333, 0.6667, 0.2158], ["Ga", 0.8333, 0.1667, 0.2158], ["N", 0.1667, 0.6667, 0.2291], ["N", 0.3333, 1.0, 0.2291], ["N", 0.1667, 0.1667, 0.2291], ["N", 0.3333, 0.5, 0.2291], ["N", 0.5, 0.8333, 0.2291], ["N", 0.5, 0.3333, 0.2291], ["N", 0.6667, 0.6667, 0.2291], ["N", 0.8333, 1.0, 0.2291], ["N", 0.6667, 0.1667, 0.2291], ["N", 0.8333, 0.5, 0.2291], ["N", 0.0, 0.8333, 0.2291], ["N", 1.0, 0.3333, 0.2291], ["H", 0.3333, 1.0, 0.2503], ["H", 0.1667, 0.1667, 0.2503], ["H", 0.3333, 0.5, 0.2503], ["H", 0.5, 0.8333, 0.2503], ["H", 0.6667, 0.6667, 0.2503], ["H", 0.6667, 0.1667, 0.2503], ["H", 0.8333, 0.5, 0.2503], ["H", 0.0, 0.8333, 0.2503], ["H", 1.0, 0.3333, 0.2503], ["O", 0.573, 0.6962, 0.7089], ["N", 0.66, 0.7812, 0.6216], ["Si", 0.0607, 0.495, 0.8796], ["Pr", 0.066, 0.9787, 0.6979], ["O", 0.8164, 0.6495, 0.8936], ["Si", 0.3965, 0.6904, 0.8713], ["N", 0.166, 0.51, 0.9751], ["N", 0.2342, 0.545, 0.876], ["Pr", 0.5819, 0.1267, 0.9353], ["O", 0.2886, 0.7595, 0.7649], ["O", 0.0368, 0.6341, 0.7414], ["N", 0.2961, 0.815, 0.9194], ["Pr", 0.6832, 0.5049, 0.9298], ["O", 0.0305, 0.0272, 0.9623], ["Pr", 0.5002, 0.0438, 0.698], ["O", 0.7781, 0.5704, 0.7553], ["Pr", 0.5124, 0.101, 0.8395], ["O", 0.172, 0.8525, 0.872], ["Si", 0.3554, 0.3307, 0.943], ["O", 0.2994, 0.0072, 0.8138], ["Si", 0.8924, 0.5131, 0.7584], ["O", 0.6895, 0.083, 0.8036], ["N", 0.7635, 0.9213, 0.7707], ["O", 0.3081, 0.1458, 0.6213], ["O", 0.3806, 0.7611, 0.6988], ["N", 0.4054, 0.8447, 0.8614], ["O", 0.1225, 0.1233, 0.6599], ["Pr", 0.1321, 0.66, 0.691], ["N", 0.865, 0.6868, 0.6225], ["O", 0.8578, 0.6615, 0.9587], ["N", 0.1739, 0.0398, 0.916], ["N", 0.752, 0.8843, 0.8302], ["Si", 0.4777, 0.5063, 0.6491], ["O", 0.9116, 0.993, 0.8901], ["Si", 0.6003, 0.7138, 0.8241], ["Pr", 0.8499, 0.1283, 0.7446], ["Pr", 0.9764, 0.1518, 0.9271], ["O", 0.7465, 0.2429, 0.687], ["O", 0.2156, 0.3311, 0.9318], ["O", 0.0255, 0.7839, 0.6703], ["Pr", 0.6331, 0.5161, 0.7138], ["O", 0.2772, 0.174, 0.8674], ["Si", 0.7951, 0.2426, 0.8872], ["N", 0.6451, 0.5673, 0.6596], ["O", 0.9321, 0.518, 0.7911], ["O", 0.2118, 0.1671, 0.7232], ["Pr", 0.7718, 0.4306, 0.6486], ["Pr", 0.8943, 0.3104, 0.8173], ["O", 0.9719, 0.7734, 0.8298], ["Pr", 0.8708, 0.7896, 0.7866], ["Si", 0.3143, 0.9975, 0.6338], ["Si", 0.2241, 0.0264, 0.7865], ["O", 0.4606, 0.4784, 0.6166], ["N", 0.6596, 0.6131, 0.8107], ["Pr", 0.307, 0.3897, 0.8533], ["Pr", 0.0468, 0.7584, 0.9196], ["O", 0.9266, 0.0878, 0.7031], ["N", 0.3239, 0.1835, 0.9622], ["Pr", 0.282, 0.5997, 0.9299], ["Si", 0.1744, 0.7903, 0.7507], ["O", 0.0248, 0.5881, 0.6435], ["Pr", 0.5024, 0.7849, 0.7507], ["Si", 0.8504, 0.3739, 0.7076], ["O", 0.9681, 0.3194, 0.8878], ["Si", 0.1338, 0.2352, 0.803], ["Si", 0.3241, 0.1419, 0.8975], ["Pr", 0.527, 0.3952, 0.7907], ["N", 0.1177, 0.8688, 0.7725], ["O", 0.3724, 0.3463, 0.6608], ["O", 0.7452, 0.173, 0.8569], ["Si", 0.6996, 0.9417, 0.8014], ["N", 0.4305, 0.0743, 0.8909], ["O", 0.348, 0.1475, 0.7662], ["O", 0.5987, 0.8868, 0.6681], ["N", 0.7993, 0.0821, 0.6303], ["Si", 0.1794, 0.0369, 0.9509], ["O", 0.0456, 0.5536, 0.9097], ["Pr", 0.1574, 0.7371, 0.8256], ["O", 0.4234, 0.3012, 0.9132], ["O", 0.5354, 0.7913, 0.8019], ["O", 0.4426, 0.4005, 0.7444], ["O", 0.2179, 0.8674, 0.7203], ["O", 0.1723, 0.2997, 0.6219], ["O", 0.4199, 0.6059, 0.6621], ["O", 0.6358, 0.3303, 0.8263], ["O", 0.7429, 0.1037, 0.9072], ["O", 0.3176, 0.0062, 0.6667], ["O", 0.0246, 0.2544, 0.7831], ["O", 0.6016, 0.9973, 0.7337], ["Si", 0.0253, 0.736, 0.6384], ["O", 0.0071, 0.4123, 0.6963], ["Pr", 0.789, 0.5556, 0.8502], ["Si", 0.75, 0.7187, 0.6409], ["N", 0.9889, 0.5167, 0.8503], ["O", 0.8014, 0.1367, 0.9607], ["O", 0.4846, 0.2354, 0.7161], ["O", 0.6576, 0.3213, 0.9607], ["N", 0.4761, 0.4852, 0.957], ["Si", 0.3637, 0.2336, 0.7359], ["Pr", 0.6886, 0.9046, 0.8776], ["Pr", 0.967, 0.2198, 0.6652], ["O", 0.8322, 0.505, 0.6961], ["O", 0.7229, 0.3246, 0.9006], ["O", 0.0657, 0.2211, 0.8348], ["O", 0.1093, 0.0726, 0.7975], ["N", 0.8313, 0.3559, 0.7422], ["N", 0.8214, 0.3451, 0.6097], ["Pr", 0.0469, 0.9864, 0.8554], ["O", 0.8213, 0.8644, 0.6605], ["N", 0.3055, 0.3501, 0.8059], ["Si", 0.4977, 0.7354, 0.6843], ["O", 0.1699, 0.8942, 0.9636], ["Si", 0.7207, 0.9218, 0.6436], ["Si", 0.2473, 0.2324, 0.6407], ["Si", 0.3258, 0.8917, 0.8881], ["N", 0.1681, 0.8565, 0.6207], ["N", 0.4914, 0.6425, 0.8508], ["O", 0.4868, 0.7197, 0.901], ["O", 0.4583, 0.0192, 0.6203]]}, "structure_after_r2scan": {"lattice_angstrom": [[9.567, 5.524, 0.0], [-9.567, 5.524, 0.0], [0.0, 0.0, 48.146]], "sites_fractional": [["Ga", 0.9743, 0.476, 0.5851], ["Ga", 0.1668, 0.835, 0.5823], ["Ga", 0.9958, 0.9999, 0.5766], ["Ga", 0.1672, 0.3302, 0.5837], ["Ga", 0.3287, 0.6617, 0.577], ["Ga", 0.3363, 0.1657, 0.5808], ["Ga", 0.5037, 0.4998, 0.5807], ["Ga", 0.6679, 0.8257, 0.5843], ["Ga", 0.4955, 0.0002, 0.5833], ["Ga", 0.684, 0.3315, 0.5823], ["Ga", 0.8382, 0.6692, 0.5828], ["Ga", 0.8218, 0.1728, 0.595], ["N", 0.1568, 0.6576, 0.5718], ["N", 0.331, 0.9983, 0.568], ["N", 0.1689, 0.1657, 0.5692], ["N", 0.3321, 0.4965, 0.5687], ["N", 0.4981, 0.8308, 0.5711], ["N", 0.5069, 0.3306, 0.5704], ["N", 0.6697, 0.6638, 0.5686], ["N", 0.8283, 0.9978, 0.5706], ["N", 0.6627, 0.1554, 0.5696], ["N", 0.8346, 0.5077, 0.567], ["N", 0.0016, 0.8351, 0.5684], ["N", 0.0008, 0.3249, 0.5714], ["Ga", 0.1624, 0.6642, 0.5294], ["Ga", 0.3337, 0.9999, 0.5283], ["Ga", 0.1676, 0.1676, 0.5282], ["Ga", 0.3325, 0.498, 0.5281], ["Ga", 0.5019, 0.8353, 0.5292], ["Ga", 0.5027, 0.3331, 0.5292], ["Ga", 0.6683, 0.6671, 0.5288], ["Ga", 0.8306, 0.0014, 0.53], ["Ga", 0.6678, 0.1649, 0.5298], ["Ga", 0.8336, 0.5013, 0.528], ["Ga", 0.9994, 0.8322, 0.5281], ["Ga", 0.9984, 0.3305, 0.5308], ["N", 0.0, 0.5, 0.5155], ["N", 0.1667, 0.8333, 0.5155], ["N", 0.0, 0.0, 0.5155], ["N", 0.1667, 0.3333, 0.5155], ["N", 0.3333, 0.6667, 0.5155], ["N", 0.3333, 0.1667, 0.5155], ["N", 0.5, 0.5, 0.5155], ["N", 0.6667, 0.8333, 0.5155], ["N", 0.5, 0.0, 0.5155], ["N", 0.6667, 0.3333, 0.5155], ["N", 0.8333, 0.6667, 0.5155], ["N", 0.8333, 0.1667, 0.5155], ["Ga", 0.0, 0.5, 0.4749], ["Ga", 0.1667, 0.8333, 0.4749], ["Ga", 0.0, 0.0, 0.4749], ["Ga", 0.1667, 0.3333, 0.4749], ["Ga", 0.3333, 0.6667, 0.4749], ["Ga", 0.3333, 0.1667, 0.4749], ["Ga", 0.5, 0.5, 0.4749], ["Ga", 0.6667, 0.8333, 0.4749], ["Ga", 0.5, 0.0, 0.4749], ["Ga", 0.6667, 0.3333, 0.4749], ["Ga", 0.8333, 0.6667, 0.4749], ["Ga", 0.8333, 0.1667, 0.4749], ["N", 0.1667, 0.6667, 0.4616], ["N", 0.3333, 1.0, 0.4616], ["N", 0.1667, 0.1667, 0.4616], ["N", 0.3333, 0.5, 0.4616], ["N", 0.5, 0.8333, 0.4616], ["N", 0.5, 0.3333, 0.4616], ["N", 0.6667, 0.6667, 0.4616], ["N", 0.8333, 1.0, 0.4616], ["N", 0.6667, 0.1667, 0.4616], ["N", 0.8333, 0.5, 0.4616], ["N", 0.0, 0.8333, 0.4616], ["N", 1.0, 0.3333, 0.4616], ["Ga", 0.1667, 0.6667, 0.4209], ["Ga", 0.3333, 1.0, 0.4209], ["Ga", 0.1667, 0.1667, 0.4209], ["Ga", 0.3333, 0.5, 0.4209], ["Ga", 0.5, 0.8333, 0.4209], ["Ga", 0.5, 0.3333, 0.4209], ["Ga", 0.6667, 0.6667, 0.4209], ["Ga", 0.8333, 1.0, 0.4209], ["Ga", 0.6667, 0.1667, 0.4209], ["Ga", 0.8333, 0.5, 0.4209], ["Ga", 0.0, 0.8333, 0.4209], ["Ga", 1.0, 0.3333, 0.4209], ["N", 0.0, 0.5, 0.4076], ["N", 0.1667, 0.8333, 0.4076], ["N", 0.0, 0.0, 0.4076], ["N", 0.1667, 0.3333, 0.4076], ["N", 0.3333, 0.6667, 0.4076], ["N", 0.3333, 0.1667, 0.4076], ["N", 0.5, 0.5, 0.4076], ["N", 0.6667, 0.8333, 0.4076], ["N", 0.5, 0.0, 0.4076], ["N", 0.6667, 0.3333, 0.4076], ["N", 0.8333, 0.6667, 0.4076], ["N", 0.8333, 0.1667, 0.4076], ["Ga", 0.0, 0.5, 0.367], ["Ga", 0.1667, 0.8333, 0.367], ["Ga", 0.0, 0.0, 0.367], ["Ga", 0.1667, 0.3333, 0.367], ["Ga", 0.3333, 0.6667, 0.367], ["Ga", 0.3333, 0.1667, 0.367], ["Ga", 0.5, 0.5, 0.367], ["Ga", 0.6667, 0.8333, 0.367], ["Ga", 0.5, 0.0, 0.367], ["Ga", 0.6667, 0.3333, 0.367], ["Ga", 0.8333, 0.6667, 0.367], ["Ga", 0.8333, 0.1667, 0.367], ["N", 0.1667, 0.6667, 0.3537], ["N", 0.3333, 1.0, 0.3537], ["N", 0.1667, 0.1667, 0.3537], ["N", 0.3333, 0.5, 0.3537], ["N", 0.5, 0.8333, 0.3537], ["N", 0.5, 0.3333, 0.3537], ["N", 0.6667, 0.6667, 0.3537], ["N", 0.8333, 1.0, 0.3537], ["N", 0.6667, 0.1667, 0.3537], ["N", 0.8333, 0.5, 0.3537], ["N", 0.0, 0.8333, 0.3537], ["N", 1.0, 0.3333, 0.3537], ["H", 0.3333, 1.0, 0.3325], ["H", 0.1667, 0.1667, 0.3325], ["H", 0.3333, 0.5, 0.3325], ["H", 0.5, 0.8333, 0.3325], ["H", 0.6667, 0.6667, 0.3325], ["H", 0.6667, 0.1667, 0.3325], ["H", 0.8333, 0.5, 0.3325], ["H", 0.0, 0.8333, 0.3325], ["H", 1.0, 0.3333, 0.3325], ["Ga", 0.0182, 0.5043, 0.9986], ["Ga", 0.1655, 0.8445, 0.0007], ["Ga", 0.0034, 0.0087, 0.0005], ["Ga", 0.1681, 0.3583, 0.9989], ["Ga", 0.3109, 0.6483, 0.0004], ["Ga", 0.3391, 0.1824, 0.0009], ["Ga", 0.5002, 0.4989, 0.9958], ["Ga", 0.6681, 0.8318, 0.0056], ["Ga", 0.4985, 0.0016, 0.0077], ["Ga", 0.6688, 0.3334, 0.9974], ["Ga", 0.8428, 0.6683, 0.9959], ["Ga", 0.8347, 0.1665, 0.9982], ["N", 0.1674, 0.6833, 0.015], ["N", 0.3351, 0.0091, 0.014], ["N", 0.1676, 0.1805, 0.013], ["N", 0.3444, 0.5044, 0.0149], ["N", 0.4938, 0.8276, 0.0108], ["N", 0.5093, 0.341, 0.0135], ["N", 0.6707, 0.6651, 0.011], ["N", 0.8325, 0.9992, 0.0138], ["N", 0.6681, 0.1664, 0.0132], ["N", 0.8415, 0.5002, 0.0106], ["N", 0.9969, 0.8382, 0.0133], ["N", 0.9926, 0.329, 0.0146], ["Ga", 0.1655, 0.6682, 0.0544], ["Ga", 0.3308, 0.0009, 0.0548], ["Ga", 0.1667, 0.1699, 0.0532], ["Ga", 0.3348, 0.4987, 0.0541], ["Ga", 0.4975, 0.8301, 0.0547], ["Ga", 0.5019, 0.3351, 0.0533], ["Ga", 0.6669, 0.6627, 0.0529], ["Ga", 0.8356, 0.0021, 0.0543], ["Ga", 0.6701, 0.1703, 0.0541], ["Ga", 0.8354, 0.5001, 0.0519], ["Ga", 0.9982, 0.8329, 0.0534], ["Ga", 0.9998, 0.333, 0.054], ["N", 0.0, 0.5, 0.0672], ["N", 0.1667, 0.8333, 0.0672], ["N", 0.0, 0.0, 0.0672], ["N", 0.1667, 0.3333, 0.0672], ["N", 0.3333, 0.6667, 0.0672], ["N", 0.3333, 0.1667, 0.0672], ["N", 0.5, 0.5, 0.0672], ["N", 0.6667, 0.8333, 0.0672], ["N", 0.5, 0.0, 0.0672], ["N", 0.6667, 0.3333, 0.0672], ["N", 0.8333, 0.6667, 0.0672], ["N", 0.8333, 0.1667, 0.0672], ["Ga", 0.0, 0.5, 0.1079], ["Ga", 0.1667, 0.8333, 0.1079], ["Ga", 0.0, 0.0, 0.1079], ["Ga", 0.1667, 0.3333, 0.1079], ["Ga", 0.3333, 0.6667, 0.1079], ["Ga", 0.3333, 0.1667, 0.1079], ["Ga", 0.5, 0.5, 0.1079], ["Ga", 0.6667, 0.8333, 0.1079], ["Ga", 0.5, 0.0, 0.1079], ["Ga", 0.6667, 0.3333, 0.1079], ["Ga", 0.8333, 0.6667, 0.1079], ["Ga", 0.8333, 0.1667, 0.1079], ["N", 0.1667, 0.6667, 0.1212], ["N", 0.3333, 1.0, 0.1212], ["N", 0.1667, 0.1667, 0.1212], ["N", 0.3333, 0.5, 0.1212], ["N", 0.5, 0.8333, 0.1212], ["N", 0.5, 0.3333, 0.1212], ["N", 0.6667, 0.6667, 0.1212], ["N", 0.8333, 1.0, 0.1212], ["N", 0.6667, 0.1667, 0.1212], ["N", 0.8333, 0.5, 0.1212], ["N", 0.0, 0.8333, 0.1212], ["N", 1.0, 0.3333, 0.1212], ["Ga", 0.1667, 0.6667, 0.1618], ["Ga", 0.3333, 1.0, 0.1618], ["Ga", 0.1667, 0.1667, 0.1618], ["Ga", 0.3333, 0.5, 0.1618], ["Ga", 0.5, 0.8333, 0.1618], ["Ga", 0.5, 0.3333, 0.1618], ["Ga", 0.6667, 0.6667, 0.1618], ["Ga", 0.8333, 1.0, 0.1618], ["Ga", 0.6667, 0.1667, 0.1618], ["Ga", 0.8333, 0.5, 0.1618], ["Ga", 0.0, 0.8333, 0.1618], ["Ga", 1.0, 0.3333, 0.1618], ["N", 0.0, 0.5, 0.1751], ["N", 0.1667, 0.8333, 0.1751], ["N", 0.0, 0.0, 0.1751], ["N", 0.1667, 0.3333, 0.1751], ["N", 0.3333, 0.6667, 0.1751], ["N", 0.3333, 0.1667, 0.1751], ["N", 0.5, 0.5, 0.1751], ["N", 0.6667, 0.8333, 0.1751], ["N", 0.5, 0.0, 0.1751], ["N", 0.6667, 0.3333, 0.1751], ["N", 0.8333, 0.6667, 0.1751], ["N", 0.8333, 0.1667, 0.1751], ["Ga", 0.0, 0.5, 0.2158], ["Ga", 0.1667, 0.8333, 0.2158], ["Ga", 0.0, 0.0, 0.2158], ["Ga", 0.1667, 0.3333, 0.2158], ["Ga", 0.3333, 0.6667, 0.2158], ["Ga", 0.3333, 0.1667, 0.2158], ["Ga", 0.5, 0.5, 0.2158], ["Ga", 0.6667, 0.8333, 0.2158], ["Ga", 0.5, 0.0, 0.2158], ["Ga", 0.6667, 0.3333, 0.2158], ["Ga", 0.8333, 0.6667, 0.2158], ["Ga", 0.8333, 0.1667, 0.2158], ["N", 0.1667, 0.6667, 0.2291], ["N", 0.3333, 1.0, 0.2291], ["N", 0.1667, 0.1667, 0.2291], ["N", 0.3333, 0.5, 0.2291], ["N", 0.5, 0.8333, 0.2291], ["N", 0.5, 0.3333, 0.2291], ["N", 0.6667, 0.6667, 0.2291], ["N", 0.8333, 1.0, 0.2291], ["N", 0.6667, 0.1667, 0.2291], ["N", 0.8333, 0.5, 0.2291], ["N", 0.0, 0.8333, 0.2291], ["N", 1.0, 0.3333, 0.2291], ["H", 0.3333, 1.0, 0.2503], ["H", 0.1667, 0.1667, 0.2503], ["H", 0.3333, 0.5, 0.2503], ["H", 0.5, 0.8333, 0.2503], ["H", 0.6667, 0.6667, 0.2503], ["H", 0.6667, 0.1667, 0.2503], ["H", 0.8333, 0.5, 0.2503], ["H", 0.0, 0.8333, 0.2503], ["H", 1.0, 0.3333, 0.2503], ["O", 0.5767, 0.6981, 0.7099], ["N", 0.6699, 0.786, 0.6218], ["Si", 0.0569, 0.4965, 0.8806], ["Pr", 0.0856, 0.9909, 0.6976], ["O", 0.8151, 0.6445, 0.8943], ["Si", 0.3953, 0.6907, 0.8714], ["N", 0.1686, 0.5119, 0.9746], ["N", 0.2315, 0.5476, 0.8776], ["Pr", 0.5396, 0.1091, 0.9301], ["O", 0.306, 0.7785, 0.7651], ["O", 0.0562, 0.638, 0.7411], ["N", 0.3173, 0.843, 0.9195], ["Pr", 0.6845, 0.4913, 0.9296], ["O", 0.0319, 0.0264, 0.9623], ["Pr", 0.5159, 0.0527, 0.6977], ["O", 0.799, 0.5835, 0.7539], ["Pr", 0.517, 0.091, 0.8371], ["O", 0.1631, 0.8454, 0.8724], ["Si", 0.3576, 0.3299, 0.9431], ["O", 0.2968, 0.0113, 0.8153], ["Si", 0.9089, 0.5203, 0.758], ["O", 0.6889, 0.0754, 0.8043], ["N", 0.767, 0.917, 0.7711], ["O", 0.3171, 0.1556, 0.6215], ["O", 0.3897, 0.7717, 0.6986], ["N", 0.4004, 0.8424, 0.8604], ["O", 0.1289, 0.1305, 0.6594], ["Pr", 0.1421, 0.6699, 0.6922], ["N", 0.8744, 0.6904, 0.6229], ["O", 0.8561, 0.6573, 0.9583], ["N", 0.1735, 0.0382, 0.9164], ["N", 0.755, 0.8805, 0.8311], ["Si", 0.4877, 0.5128, 0.6496], ["O", 0.9077, 0.987, 0.8904], ["Si", 0.6011, 0.7094, 0.825], ["Pr", 0.8538, 0.1286, 0.7455], ["Pr", 0.9799, 0.1513, 0.9267], ["O", 0.7575, 0.2472, 0.687], ["O", 0.2172, 0.3311, 0.9334], ["O", 0.0341, 0.7884, 0.6708], ["Pr", 0.6426, 0.519, 0.7153], ["O", 0.254, 0.1797, 0.8684], ["Si", 0.7884, 0.2387, 0.8884], ["N", 0.6548, 0.5707, 0.6601], ["O", 0.9469, 0.5288, 0.7909], ["O", 0.2289, 0.1778, 0.7232], ["Pr", 0.7943, 0.4506, 0.65], ["Pr", 0.8838, 0.3117, 0.8169], ["O", 0.9657, 0.7712, 0.8304], ["Pr", 0.8691, 0.781, 0.787], ["Si", 0.3219, 0.0067, 0.6342], ["Si", 0.2231, 0.0267, 0.7873], ["O", 0.47, 0.4855, 0.617], ["N", 0.6586, 0.606, 0.8119], ["Pr", 0.2909, 0.3912, 0.8529], ["Pr", 0.0374, 0.7671, 0.9181], ["O", 0.9374, 0.0894, 0.7045], ["N", 0.3257, 0.1809, 0.9622], ["Pr", 0.2781, 0.6126, 0.9288], ["Si", 0.1849, 0.7991, 0.7513], ["O", 0.0423, 0.5998, 0.6432], ["Pr", 0.5134, 0.7927, 0.7513], ["Si", 0.8615, 0.3787, 0.708], ["O", 0.962, 0.3229, 0.891], ["Si", 0.1271, 0.235, 0.8027], ["Si", 0.3136, 0.1429, 0.8959], ["Pr", 0.5185, 0.3883, 0.7933], ["N", 0.1187, 0.8669, 0.7737], ["O", 0.3776, 0.3539, 0.6611], ["O", 0.7464, 0.1659, 0.8581], ["Si", 0.704, 0.9367, 0.802], ["N", 0.4194, 0.0788, 0.8857], ["O", 0.3507, 0.1465, 0.7672], ["O", 0.6106, 0.8933, 0.6688], ["N", 0.8119, 0.0864, 0.6305], ["Si", 0.1801, 0.0356, 0.951], ["O", 0.0505, 0.5677, 0.9101], ["Pr", 0.1512, 0.7369, 0.8253], ["O", 0.4228, 0.2954, 0.9134], ["O", 0.5397, 0.7866, 0.8021], ["O", 0.4588, 0.4022, 0.7464], ["O", 0.2216, 0.877, 0.7208], ["O", 0.1802, 0.3091, 0.6218], ["O", 0.4319, 0.6151, 0.6621], ["O", 0.6507, 0.3251, 0.8243], ["O", 0.7302, 0.1007, 0.909], ["O", 0.3261, 0.0162, 0.667], ["O", 0.0181, 0.2544, 0.783], ["O", 0.6124, 0.0063, 0.7339], ["Si", 0.037, 0.7451, 0.6388], ["O", 0.0173, 0.4209, 0.6949], ["Pr", 0.7897, 0.5538, 0.8504], ["Si", 0.7593, 0.723, 0.6414], ["N", 0.9861, 0.511, 0.8505], ["O", 0.8331, 0.1393, 0.9619], ["O", 0.4983, 0.2384, 0.7171], ["O", 0.6499, 0.3033, 0.9601], ["N", 0.4841, 0.482, 0.957], ["Si", 0.377, 0.2362, 0.737], ["Pr", 0.6857, 0.9082, 0.878], ["Pr", 0.9722, 0.2217, 0.6672], ["O", 0.84, 0.5089, 0.6974], ["O", 0.712, 0.3227, 0.8987], ["O", 0.0549, 0.2183, 0.8342], ["O", 0.1061, 0.0729, 0.7973], ["N", 0.847, 0.3611, 0.7426], ["N", 0.8219, 0.3462, 0.6103], ["Pr", 0.0329, 0.9891, 0.8527], ["O", 0.8318, 0.869, 0.6607], ["N", 0.2984, 0.3507, 0.8061], ["Si", 0.5062, 0.742, 0.6849], ["O", 0.1662, 0.8899, 0.9636], ["Si", 0.7311, 0.9264, 0.644], ["Si", 0.2541, 0.2415, 0.6407], ["Si", 0.3223, 0.8945, 0.8861], ["N", 0.1751, 0.8683, 0.6207], ["N", 0.4885, 0.6393, 0.8513], ["O", 0.4854, 0.7238, 0.9011], ["O", 0.4638, 0.0251, 0.6202]]}, "definitions": "The barrier for holes is the channel's valence edge less the insulator's, and that for electrons is the insulator's conduction edge less the channel's. By our own rule, the glass's valence edge passes over one filled level for every 20 anions, which in oxides usually puts it 0.2 to 0.7 eV under the highest, and with nitrogen can put it further. Its conduction edge passes over up to as many empty levels that are spread over fewer than ten atoms.", "run_times": ["r²SCAN and HSE06 on the channel's crystal in our DFT code (4 atoms): 11 s on 16 vCPUs (Intel Xeon).", "melt, quench and vibrations of the glass with PET-MAD, 6 runs (106 atoms): 2,339 to 2,824 s each on 4 vCPUs (AMD EPYC).", "r²SCAN relaxation of the glass in our DFT code, 6 runs (106 atoms): 173 to 941 s each on 16 vCPUs (AMD EPYC, Intel Xeon).", "levels of the glass in our DFT code, once with HSE06 and twice with dielectric-dependent PBE0, 6 runs (106 atoms): 170 to 222 s each on 16 vCPUs (AMD EPYC).", "melt and quench of the insulator on the channel with PET-MAD, 10 runs (287 atoms): 874 to 1,986 s each on 16 vCPUs (AMD EPYC, Intel Xeon).", "r²SCAN relaxation of the stack in our DFT code, 10 runs (377 atoms): 441 to 868 s each on 16 vCPUs (AMD EPYC)."]}